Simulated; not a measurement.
{"formula": "KIO3", "space_group": "R3c", "property": "relaxed structure and formation energy", "method": {"name": "r²SCAN", "program": "our DFT code", "known_error": "On oxides and halides in our tests, it missed measured formation enthalpies by 0.07 eV per atom and volumes by 1% on average. Its competing phases and elements may have used one too. Put on one zero, their energies agreed within 0.13 meV per atom in nine of ten, but about one magnetic run in fifty ended in another state."}, "notes": ["A learned potential took the relaxation's first steps, and DFT finished it. No distortion of lower symmetry was looked for, except any that an order of spins or orbitals brings, so the crystal may be unstable against one.", "The values with spin–orbit coupling rest on a further run, with no atom moved. All the others leave it out. In our tests on six compounds, our DFT code and VASP differed by 0.01 eV per atom on average in the coupling's effect on the formation energy.", "The hull is built from a list of measured and predicted phases of these elements, in the same method. Most of those were relaxed by a learned potential and then loosely by DFT, which in a few left the potential's cell as it was.", "The formation energy is relative to bcc K, solid I₂ and O₂ molecules.", "The gap in r²SCAN is typically 20 to 30% too narrow, by our tests.", "With spin–orbit coupling a gap in r²SCAN is usually too narrow, so it needn't be nearer the real one than the gap without."], "values": {"formation_energy_eV_per_atom": -0.993, "energy_above_hull_meV_per_atom": 0, "cohesive_energy_eV_per_atom": 3.12, "band_gap_eV": 3.32, "gap_is_direct": true, "least_direct_gap_eV": 3.32, "density_g_per_cm3": 4.0, "volume_Å3_per_atom": 17.77, "magnetic_order": "none", "formation_energy_with_spin_orbit_eV_per_atom": -0.98, "band_gap_with_spin_orbit_eV": 3.1, "least_direct_gap_with_spin_orbit_eV": 3.1, "dimensions_of_bonding": 3, "is_polar": true, "nearest_neighbours_Å": {"I–O": 1.82, "K–O": 2.82}, "neighbours": {"K": "9 O (3 at 2.82, 3 at 3.00 and 3 at 3.44 Å) [3 more O at 3.56 Å]", "I": "3 O at 1.82 Å [IO₃ trigonal pyramid]", "O": "1 I at 1.82 Å and 3 K (1 at 2.82, 1 at 3.00 and 1 at 3.44 Å)"}, "lowest_mixture_of_other_formulas": [{"formula": "K4I2O9", "space_group": "P6_3/mmc", "share_of_atoms": 0.529, "formation_energy_eV_per_atom": -1.098, "structure_is_from": "the Materials Project"}, {"formula": "KI3O8", "space_group": "Pnc2", "share_of_atoms": 0.423, "formation_energy_eV_per_atom": -0.562, "structure_is_by_analogy": true}, {"formula": "KI", "space_group": "Fm-3m", "share_of_atoms": 0.047, "formation_energy_eV_per_atom": -1.71, "structure_is_from": "the Materials Project"}], "energy_above_that_mixture_meV_per_atom": -93}, "measured": ["Measured on KIO3 (P1): density 3.89 g/cm³ (298 K).", "Measured on KIO3 (monoclinic): density 3.89 g/cm³ (298 K).", "Measured on KIO3 (triclinic, P1): density 3.89 g/cm³.", "Measured on KIO3 (P1): formation enthalpy -501.4 kJ/mol (298 K).", "Measured on KIO3 (P1): formation enthalpy -124.49 kcal/mol.", "Measured on KIO3 (P1): formation enthalpy -119.5 kcal/mol (single crystal, 298 K).", "Measured on KIO3 (P1): optical gap 4.02 eV (single crystal, 298 K, optical absorption edge).", "Measured on KIO3 (P1): volume 17.76 Å³/atom (diffraction).", "Measured on KIO3 (P1): volume 17.78 Å³/atom (diffraction)."], "structure": {"cell": {"a": 6.295, "c": 15.536}, "sites": [["K", "6a", 0, 0, 0], ["I", "6a", 0, 0, 0.2496], ["O", "18b", 0.047, 0.4632, 0.4711]], "relaxed_in": "r²SCAN", "before_relaxation": {"source": "a calculated one from the Materials Project", "space_group": "R3c", "cell": {"a": 6.281, "c": 15.409}, "sites": [["K", "6a", 0, 0, 0], ["I", "6a", 0, 0, 0.2499], ["O", "18b", 0.0464, 0.4665, 0.4722]]}}, "notes_on_the_results": {"notes": ["Another structure of this formula, one from the Materials Project in space group P1, lies 2 meV per atom below the crystal, which counts as a tie, and has nearly the same volume.", "The relaxed crystal is itself among the listed phases, one from the Materials Project, and the Materials Project or the COD lists a sample in its space group.", "No moments survive from a start with parallel spins.", "The band gap is direct, at Γ."]}, "run_times": {"relaxation_and_ground_state": ["Our DFT code, r²SCAN single point, 3 runs (10 atoms): from 4 s (50 k-points) to 7 s (6×6×6 k-mesh) on 4 vCPUs (AMD EPYC), summing to 18 s.", "Our DFT code, r²SCAN relaxation (10 atoms, 4×4×4 k-mesh, 7 steps): 13 s on 4 vCPUs (AMD EPYC).", "Our DFT code, r²SCAN single point with band energies, 2 runs (10 atoms, 4×4×4 k-mesh): 4 s (bands at 3 k-points) and 10 s (bands at 60 k-points) on 4 vCPUs (AMD EPYC).", "Our DFT code, r²SCAN+SOC single point with band energies (10 atoms, 50 k-points, bands at 8 k-points): 10 s on 4 vCPUs (AMD EPYC).", "Our DFT code, r²SCAN+SOC single point with band energies (10 atoms, 50 k-points, with a search for the band edges over many further k-points): 14 s on 16 vCPUs (AMD EPYC).", "Together these used 7.4 vCPU-minutes."]}}